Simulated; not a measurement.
{"formula": "MgMn5Ti(PO4)6", "space_group": "P1", "property": "electric field gradients and quadrupole couplings", "method": {"name": "r²SCAN+U (U = 1.7 eV on Mn and 1.4 eV on Ti)", "program": "dft", "known_error": "In our tests on 74 crystals, none a known magnet or with a U, 83 quadrupole couplings lay typically 10% from the measured ones, but small ones can be far off, and in four salts with nearly degenerate d orbitals Fe's Mössbauer splittings were mostly 1.6 to 3 times too large."}, "notes": ["The gradients are for atoms at rest. Vzz is the tensor's principal value of largest size. A coupling is the size of eQVzz/h, for the isotope's tabulated quadrupole moment Q (Stone, IAEA, INDC(NDS)-0833, 2021). A site's number counts its element's sites in the structure's order.", "The gradients are those of the magnetic state, whose order, uneven filling of the orbitals or slight distortion can give a site a gradient or an asymmetry that the structure's symmetry forbids. Where it makes a site's atoms differ, the largest is given. An NQR line leaves out the hyperfine field of that order, which would split it.", "The remaining notes are on the crystal's structure and ground state.", "In our tests on oxides of divalent Mn or Ni, the gap in r²SCAN with a U was mostly too narrow, by up to 1.8 eV.", "r²SCAN+U can choose the wrong magnetic order, or give one to a crystal that really has none."], "caution": "Some of these results are doubtful; see the notes after them.", "values": {"sites": {"Mg": {"Vzz_1e21_V_per_m2": 2.25, "asymmetry": 0.72, "isotope": "25Mg", "quadrupole_coupling_size_MHz": 10.8, "highest_NQR_line_MHz": 3.0}, "Mn1": {"Vzz_1e21_V_per_m2": -5.23, "asymmetry": 0.96, "Vzz_axis": "towards a neighbouring O", "isotope": "55Mn", "quadrupole_coupling_size_MHz": 41.8, "highest_NQR_line_MHz": 11.1}, "Mn2": {"Vzz_1e21_V_per_m2": -6.22, "asymmetry": 0.81, "Vzz_axis": "at 19° to its shortest bond (to O)", "isotope": "55Mn", "quadrupole_coupling_size_MHz": 49.7, "highest_NQR_line_MHz": 13.6}, "Mn3": {"Vzz_1e21_V_per_m2": -4.74, "asymmetry": 0.05, "Vzz_axis": "towards a neighbouring O", "isotope": "55Mn", "quadrupole_coupling_size_MHz": 37.8, "highest_NQR_line_MHz": 11.3}, "Mn4": {"Vzz_1e21_V_per_m2": 4.17, "asymmetry": 0.76, "Vzz_axis": "at 79° to its shortest bond (to O)", "isotope": "55Mn", "quadrupole_coupling_size_MHz": 33.3, "highest_NQR_line_MHz": 9.17}, "Mn5": {"Vzz_1e21_V_per_m2": -4.73, "asymmetry": 0.29, "Vzz_axis": "at 83° to its shortest bond (to O)", "isotope": "55Mn", "quadrupole_coupling_size_MHz": 37.7, "highest_NQR_line_MHz": 11.1}, "Ti": {"Vzz_1e21_V_per_m2": 1.73, "asymmetry": 0.42, "isotope": "49Ti", "quadrupole_coupling_size_MHz": 10.3, "highest_NQR_line_MHz": 2.17}, "P1": {"Vzz_1e21_V_per_m2": 1.69, "asymmetry": 0.45}, "P2": {"Vzz_1e21_V_per_m2": -2.4, "asymmetry": 0.41}, "P3": {"Vzz_1e21_V_per_m2": -2.21, "asymmetry": 0.43}, "P4": {"Vzz_1e21_V_per_m2": -2.88, "asymmetry": 0.29}, "P5": {"Vzz_1e21_V_per_m2": -2.74, "asymmetry": 0.41}, "P6": {"Vzz_1e21_V_per_m2": -3.77, "asymmetry": 0.69}, "O1": {"Vzz_1e21_V_per_m2": 9.02, "asymmetry": 0.57, "isotope": "17O", "quadrupole_coupling_size_MHz": 5.58, "highest_NQR_line_MHz": 1.59}, "O2": {"Vzz_1e21_V_per_m2": 9.65, "asymmetry": 0.38, "isotope": "17O", "quadrupole_coupling_size_MHz": 5.97, "highest_NQR_line_MHz": 1.74}, "O3": {"Vzz_1e21_V_per_m2": 9.18, "asymmetry": 0.15, "isotope": "17O", "quadrupole_coupling_size_MHz": 5.69, "highest_NQR_line_MHz": 1.7}, "O4": {"Vzz_1e21_V_per_m2": 11.0, "asymmetry": 0.22, "isotope": "17O", "quadrupole_coupling_size_MHz": 6.78, "highest_NQR_line_MHz": 2.02}, "O5": {"Vzz_1e21_V_per_m2": 10.8, "asymmetry": 0.12, "isotope": "17O", "quadrupole_coupling_size_MHz": 6.69, "highest_NQR_line_MHz": 2.0}, "O6": {"Vzz_1e21_V_per_m2": 9.0, "asymmetry": 0.58, "isotope": "17O", "quadrupole_coupling_size_MHz": 5.57, "highest_NQR_line_MHz": 1.58}, "O7": {"Vzz_1e21_V_per_m2": 8.66, "asymmetry": 0.25, "isotope": "17O", "quadrupole_coupling_size_MHz": 5.36, "highest_NQR_line_MHz": 1.59}, "O8": {"Vzz_1e21_V_per_m2": 9.39, "asymmetry": 0.14, "isotope": "17O", "quadrupole_coupling_size_MHz": 5.81, "highest_NQR_line_MHz": 1.74}, "O9": {"Vzz_1e21_V_per_m2": 9.71, "asymmetry": 0.57, "isotope": "17O", "quadrupole_coupling_size_MHz": 6.01, "highest_NQR_line_MHz": 1.71}, "O10": {"Vzz_1e21_V_per_m2": 9.63, "asymmetry": 0.56, "isotope": "17O", "quadrupole_coupling_size_MHz": 5.96, "highest_NQR_line_MHz": 1.7}, "O11": {"Vzz_1e21_V_per_m2": 9.39, "asymmetry": 0.61, "isotope": "17O", "quadrupole_coupling_size_MHz": 5.81, "highest_NQR_line_MHz": 1.64}, "O12": {"Vzz_1e21_V_per_m2": 9.4, "asymmetry": 0.96, "isotope": "17O", "quadrupole_coupling_size_MHz": 5.82, "highest_NQR_line_MHz": 1.55}, "O13": {"Vzz_1e21_V_per_m2": 9.45, "asymmetry": 0.43, "isotope": "17O", "quadrupole_coupling_size_MHz": 5.85, "highest_NQR_line_MHz": 1.7}, "O14": {"Vzz_1e21_V_per_m2": 9.62, "asymmetry": 0.85, "isotope": "17O", "quadrupole_coupling_size_MHz": 5.95, "highest_NQR_line_MHz": 1.61}, "O15": {"Vzz_1e21_V_per_m2": 12.6, "asymmetry": 0.11, "isotope": "17O", "quadrupole_coupling_size_MHz": 7.77, "highest_NQR_line_MHz": 2.33}, "O16": {"Vzz_1e21_V_per_m2": 12.0, "asymmetry": 0.13, "isotope": "17O", "quadrupole_coupling_size_MHz": 7.43, "highest_NQR_line_MHz": 2.22}, "O17": {"Vzz_1e21_V_per_m2": 9.08, "asymmetry": 0.53, "isotope": "17O", "quadrupole_coupling_size_MHz": 5.62, "highest_NQR_line_MHz": 1.61}, "O18": {"Vzz_1e21_V_per_m2": 9.37, "asymmetry": 0.03, "isotope": "17O", "quadrupole_coupling_size_MHz": 5.8, "highest_NQR_line_MHz": 1.74}, "O19": {"Vzz_1e21_V_per_m2": 9.18, "asymmetry": 0.08, "isotope": "17O", "quadrupole_coupling_size_MHz": 5.68, "highest_NQR_line_MHz": 1.7}, "O20": {"Vzz_1e21_V_per_m2": 9.77, "asymmetry": 0.12, "isotope": "17O", "quadrupole_coupling_size_MHz": 6.05, "highest_NQR_line_MHz": 1.81}, "O21": {"Vzz_1e21_V_per_m2": 9.21, "asymmetry": 0.18, "isotope": "17O", "quadrupole_coupling_size_MHz": 5.7, "highest_NQR_line_MHz": 1.7}, "O22": {"Vzz_1e21_V_per_m2": 9.61, "asymmetry": 0.4, "isotope": "17O", "quadrupole_coupling_size_MHz": 5.95, "highest_NQR_line_MHz": 1.73}, "O23": {"Vzz_1e21_V_per_m2": 8.95, "asymmetry": 0.34, "isotope": "17O", "quadrupole_coupling_size_MHz": 5.54, "highest_NQR_line_MHz": 1.62}, "O24": {"Vzz_1e21_V_per_m2": 8.51, "asymmetry": 0.74, "isotope": "17O", "quadrupole_coupling_size_MHz": 5.27, "highest_NQR_line_MHz": 1.45}}}, "structure": {"cell": {"a": 8.461, "b": 8.688, "c": 8.696, "alpha": 60.55, "beta": 59.08, "gamma": 62.25}, "sites": [["Mg", "1a", 0.0022, 0.002, -0.0014], ["Mn", "1a", 0.2102, 0.9625, 0.2299], ["Mn", "1a", 0.262, 0.5867, 0.8907], ["Mn", "1a", 0.3214, 0.2861, 0.4979], ["Mn", "1a", 0.7524, 0.138, 0.3749], ["Mn", "1a", 0.8007, 0.7804, 0.0148], ["Ti", "1a", 0.6885, 0.4967, 0.7118], ["P", "1a", 0.0043, 0.3936, 0.8866], ["P", "1a", -0.0075, 0.1019, 0.6124], ["P", "1a", 0.4872, 0.8823, 0.822], ["P", "1a", 0.4916, 0.5834, 0.4236], ["P", "1a", 0.5236, 0.1782, 0.1189], ["P", "1a", 1.0024, 0.6789, 0.3076], ["O", "1a", 0.0265, 0.5273, 0.9358], ["O", "1a", -0.0128, 0.919, 0.7864], ["O", "1a", 0.1817, 0.53, 0.3277], ["O", "1a", 0.1893, 0.3302, 0.7326], ["O", "1a", 0.1817, 0.1285, 0.5609], ["O", "1a", 0.2799, 0.9434, 0.9565], ["O", "1a", 0.3032, 0.7202, 0.4143], ["O", "1a", 0.3598, 0.1218, 0.1617], ["O", "1a", 0.4916, 0.7155, 0.7938], ["O", "1a", 0.492, 0.5454, 0.6192], ["O", "1a", 0.5097, 0.3722, 0.961], ["O", "1a", 0.5195, 0.3938, 0.4229], ["O", "1a", 0.539, 0.0322, 0.6307], ["O", "1a", 0.5165, 0.2004, 0.2887], ["O", "1a", 0.6268, 0.8231, 0.9163], ["O", "1a", 0.6687, 0.6441, 0.2611], ["O", "1a", 0.7209, 0.0407, 0.0596], ["O", "1a", 0.8198, 0.629, 0.4656], ["O", "1a", 0.8381, 0.4929, 0.8138], ["O", "1a", 0.8265, 0.2626, 0.6781], ["O", "1a", 0.9767, 0.8748, 0.29], ["O", "1a", 0.9743, 0.0907, 0.4532], ["O", "1a", 0.9526, 0.2241, 0.062], ["O", "1a", 1.0101, 0.7168, 0.1053]], "relaxed_in": "r²SCAN+U (U = 1.7 eV on Mn and 1.4 eV on Ti)", "starting_structure": "a calculated one from the Materials Project"}, "ground_state": {"method": "r²SCAN+U", "program": "dft", "energy_above_hull_meV_per_atom": 43, "magnetic_order": "ferrimagnetic", "kind_of_order_is_decided_in_this_method": false}, "notes_on_the_results": {"notes": ["By Löwdin's projections, Mn1's d orbitals hold 5.20 electrons, and dxy + dx²−y² − (dxz + dyz)/2 − dz² is −0.02, with z along the axis of Vzz; Mn2's d orbitals hold 5.17 electrons, and dxy + dx²−y² − (dxz + dyz)/2 − dz² is −0.03, with z along the axis of Vzz; Mn3's d orbitals hold 4.93 electrons, and dxy + dx²−y² − (dxz + dyz)/2 − dz² is −0.44, with z along the axis of Vzz. These counts move charge from anions to cations, so they compare only between sites with like neighbours, and to about 0.03 electron. A positive imbalance makes Vzz more positive, but uneven p orbitals, which aren't counted, often outweigh it.", "Where the asymmetry is near 1, Vzz's sign and axis say little.", "The remaining notes are on the crystal's structure and ground state.", "The crystal's relaxation moved far from the starting structure.", "The magnetic order is undecided, since the lowest states are too close to rank with confidence.", "The electrons with a U may settle in several states, and this is the lowest that a search found in this cell."]}, "run_times": {"this_property": ["r²SCAN+U single point with electric field gradients (37 atoms, 144 k-points, spin-polarised): 4.5 min on 16 vCPUs (AMD EPYC).", "r²SCAN+U single point (37 atoms, 144 k-points, spin-polarised): 5.4 min on 16 vCPUs (AMD EPYC).", "Together these used 2.6 vCPU-hours."]}}